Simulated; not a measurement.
{"formula": "V2Se3", "space_group": "P2_1/m", "property": "magnetic moments under pressure", "method": {"name": "r²SCAN, from cells of slightly less and more volume with the shape and atoms relaxed, at 0 K", "program": "dft", "known_error": "In our tests of r²SCAN on three strongly magnetic metals, the net moment's fall with pressure was within 12% of the measured one in two of them, but three times too small in YFe₂, and in 29 crystals whose d ln m/d ln V was 1 or more, another meta-GGA found no magnetic order in half, and typically differed by a factor of two in the rest."}, "notes": ["r²SCAN can give V, Cr or Mn moments that are too large, or that the real metal lacks, and may then make it far too soft. In one test, on ten metals in which a third or more of the atoms were of those elements and had at least 1 μB, three bulk moduli were 24 to 43% below the measured ones, and the rest within 18%.", "The remaining notes are on the crystal's structure and ground state.", "r²SCAN can give a metal moments that are too large, or that the real one lacks, and can choose the wrong order.", "r²SCAN's large moments on V made several metals' volumes over 5% too large in our tests."], "caution": "The crystal's structure or ground state is in some doubt; see the notes after the results.", "values": {"log_moment_slope_with_log_volume": 0.47, "hydrostatic_bulk_modulus_GPa": 62.0}, "structure": {"cell": {"a": 6.329, "b": 3.648, "c": 8.92, "beta": 103.43}, "sites": [["V", "2e", 0.1126, 0.25, 0.143], ["V", "2e", 0.2931, 0.25, 0.5048], ["Se", "2e", 0.5211, 0.25, 0.3183], ["Se", "2e", 0.7433, 0.25, -0.002], ["Se", "2e", 0.9645, 0.25, 0.6541]], "relaxed_in": "r²SCAN", "starting_structure": "a calculated one from the Open Quantum Materials Database"}, "ground_state": {"method": "r²SCAN", "program": "dft", "energy_above_hull_meV_per_atom": 12, "magnetic_order": "ferrimagnetic", "kind_of_order_is_decided_in_this_method": false}, "notes_on_the_results": {"notes": ["With 2% less and more volume (steps of 0.02 in ln V), and the shape and atoms relaxed, in the same magnetic order, the pressure changes by +1.31 and −1.17 GPa, which is a bulk modulus of 62.0 GPa. Each 1% of volume changes a by 0.36%, b by 0.26% and c by 0.40%, and the angles too.", "The integral of the spin density's size, which is 0.95 μB per atom, changes by −0.95% when squeezed and by +0.92% when stretched, so d ln m/d ln V is 0.47.", "The remaining notes are on the crystal's structure and ground state.", "Another structure of this formula, one built by analogy in space group P-1, lies 8 meV per atom below the crystal.", "Its opposed V moments are equal, as in an antiferromagnet, and it counts as ferrimagnetic only because no symmetry relates their sites.", "The ground state's bands, in r²SCAN, touch or overlap only slightly, and that functional can close a real gap."]}, "run_times": {"this_property": ["r²SCAN relaxation in a fixed cell, 7 runs (10 atoms, 432 k-points, spin-polarised): from 29 s (1 step) to 86 s (4 steps) on 16 vCPUs, summing to 6.9 min."]}}